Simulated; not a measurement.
{"formula": "Tl2Bi2NpS6", "space_group": "C2/m", "property": "band gap", "method": {"name": "HSE06, without phonons or spin–orbit coupling", "program": "dft", "known_error": "We have no test on such magnets, and in our tests on four magnetic dioxides of actinides HSE06 missed the measured gap by 0.3 eV on average."}, "notes": ["The least direct gap is taken within one spin.", "Spin–orbit coupling, which is left out, splits a partly filled f shell, and may change this gap markedly.", "Coordinates of k are in the reciprocal axes of the conventional cell.", "The remaining notes are on the crystal's structure and ground state.", "A partly filled 5f shell has several states in r²SCAN, and a calculation can end in one that is up to 0.1 eV per atom above the lowest, with another gap and another ranking of the magnetic orders.", "The ground state's moments on neptunium are the spins alone, without the orbital moments that spin–orbit coupling brings. The real moments on neptunium, and their order, may be quite different, or they may vanish.", "r²SCAN puts the filled 5f levels of neptunium too high and the empty ones too low, so the real gap may be much wider than r²SCAN's.", "r²SCAN+rVV10 can choose the wrong magnetic order, or give one to a crystal that really has none."], "caution": "Some of these results are doubtful; see the notes after them.", "values": {"band_gap_eV": 2.17, "gap_type": "indirect", "valence_top_at": "Γ", "conduction_bottom_at": "zone-boundary point k = (0.5, 0.5, −0.5)", "least_direct_gap_eV": 2.29, "least_direct_gap_at": "zone-boundary point k = (0.5, 0.5, −0.5)", "band_gap_with_spin_orbit_eV": null}, "structure": {"cell": {"a": 7.006, "b": 12.169, "c": 7.771, "beta": 108.13}, "sites": [["Tl", "4g", 0, 0.1694, 0], ["Bi", "4h", 0, 0.3325, 0.5], ["Np", "2c", 0, 0, 0.5], ["S", "4i", 0.2474, 0, 0.2933], ["S", "8j", 0.2294, 0.1608, 0.7037]], "relaxed_in": "r²SCAN+rVV10", "starting_structure": "a calculated one from the Alexandria database"}, "ground_state": {"method": "r²SCAN+rVV10", "program": "dft", "energy_above_hull_meV_per_atom": 17, "band_gap_eV": 1.27, "band_gap_with_spin_orbit_eV": 1.15, "magnetic_order": "ferromagnetic", "kind_of_order_is_decided_in_this_method": false}, "notes_on_the_results": {"notes": ["Both edges belong to the majority spin.", "HSE06's state is the lower of two that were found with the d or f orbitals filled differently, by 15 meV per atom.", "HSE06 with spin–orbit coupling isn't set up here for magnets. The change that the coupling makes in r²SCAN+rVV10 would leave a gap of 2.05 eV, but what it does to this partly filled shell there needn't hold in HSE06.", "The remaining notes are on the crystal's structure and ground state.", "The magnetic order is undecided, since the states that were compared may fill their orbitals differently."]}, "run_times": {"this_property": ["HSE06 single point with band energies, 2 runs (11 atoms, 3×3×3 k-mesh, bands at 6 k-points, spin-polarised): 2.8 to 3.5 min each on 16 vCPUs (Intel Xeon).", "PBEsol+U single point, 2 runs (11 atoms, 8 k-points, spin-polarised): 11 to 20 s each on 4 vCPUs (Intel Xeon).", "PBEsol+U search for the lowest filling of the orbitals (11 atoms, 8 k-points, spin-polarised, light settings): 1.9 min on 4 vCPUs (Intel Xeon).", "Together these used 1.8 vCPU-hours."]}}